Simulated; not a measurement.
{"formula": "Ba2AmS6", "space_group": "P4_2/nmc", "property": "electric field gradients and quadrupole couplings", "method": {"name": "r²SCAN+rVV10", "program": "dft", "known_error": "In our tests on 74 crystals, none a known magnet or with a U, 83 quadrupole couplings lay typically 10% from the measured ones, but small ones can be far off, and in four salts with nearly degenerate d orbitals Fe's Mössbauer splittings were mostly 1.6 to 3 times too large."}, "notes": ["The gradients are for atoms at rest. Vzz is the tensor's principal value of largest size. A coupling is the size of eQVzz/h, for the isotope's tabulated quadrupole moment Q (Stone, IAEA, INDC(NDS)-0833, 2021). A site's number counts its element's sites in the structure's order.", "Spin–orbit coupling is left out, which can move the gradients at and beside Am. In our tests it moved some heavy elements' by next to nothing, and Bi's in Bi₂Se₃ by over half.", "The gradients are those of the magnetic state, whose order, uneven filling of the orbitals or slight distortion can give a site a gradient or an asymmetry that the structure's symmetry forbids. Where it makes a site's atoms differ, the largest is given. An NQR line leaves out the hyperfine field of that order, which would split it.", "The remaining notes are on the crystal's structure and ground state.", "Nearly all the compounds of Am from which the hull is built are copies of like elements' compounds, so a missing competing phase is likelier than usual.", "A partly filled 5f shell has several states in r²SCAN, and a calculation can end in one that is up to 0.1 eV per atom above the lowest, with another gap and another ranking of the magnetic orders. In our tests against measurement, r²SCAN bound trivalent americium too weakly, by about 0.8 eV for each Am atom, and tetravalent by 0.4. So it can make americium divalent where it really isn't.", "The ground state's moments on americium are the spins alone, without the orbital moments that spin–orbit coupling brings. In trivalent americium, the usual kind, the orbital moment cancels the spin, so americium may really have no moment.", "r²SCAN puts the filled 5f levels of americium too high and the empty ones too low, so the real gap may be much wider than r²SCAN's.", "The ground state's two gaps alone don't show whether spin–orbit coupling has inverted the bands.", "r²SCAN+rVV10 can choose the wrong magnetic order, or give one to a crystal that really has none."], "values": {"sites": {"Ba": {"Vzz_1e21_V_per_m2": 6.14, "asymmetry": 0.18, "isotope": "137Ba", "quadrupole_coupling_size_MHz": 35.0, "highest_NQR_line_MHz": 17.6}, "Am": {"Vzz_1e21_V_per_m2": null}, "S1": {"Vzz_1e21_V_per_m2": -0.81, "asymmetry": 0.58, "Vzz_axis": "at right angles to c", "isotope": "33S", "quadrupole_coupling_size_MHz": 1.36, "highest_NQR_line_MHz": 0.719}, "S2": {"Vzz_1e21_V_per_m2": 24.7, "asymmetry": 0.37, "Vzz_axis": "at right angles to c (towards a neighbouring S)", "isotope": "33S", "quadrupole_coupling_size_MHz": 41.5, "highest_NQR_line_MHz": 21.2}}}, "structure": {"origin_choice": 2, "cell": {"a": 5.423, "c": 15.794}, "sites": [["Ba", "4c", 0.75, 0.25, 0.1183], ["Am", "2a", 0.75, 0.25, 0.75], ["S", "4d", 0.25, 0.25, 0.2311], ["S", "8g", 0.25, 0.5594, 0.4184]], "relaxed_in": "r²SCAN+rVV10", "starting_structure": "a guess, made by putting other elements into another crystal's structure, with its cell estimated from like compounds, by learned potentials and a fit to DFT's volumes"}, "ground_state": {"method": "r²SCAN+rVV10", "program": "dft", "energy_above_hull_meV_per_atom": 23, "magnetic_order": "ferromagnetic"}, "notes_on_the_results": {"notes": ["In 10²¹ V/m², Vzz comes out as +18.9 (asymmetry 0.00) at Am. That isn't given as a value, since the f shell may be partly filled, and this calculation can't be relied on for which of its orbitals are filled.", "By Löwdin's projections, S1's p orbital along the axis of Vzz holds 1.57 electrons, and the two across it 1.52 each on average; S2's p orbital along the axis of Vzz holds 1.05 electrons, and the two across it 1.67 each on average. These counts move charge from anions to cations, so they compare only between sites with like neighbours, and to about 0.03 electron. In our tests such counts followed large changes of a gradient, but not always those of about 10%."]}, "run_times": {"this_property": ["r²SCAN+rVV10 single point with electric field gradients (18 atoms, 100 k-points, spin-polarised): 54 s on 16 vCPUs (Intel Xeon).", "r²SCAN+rVV10 single point (18 atoms, 100 k-points, spin-polarised): 40 s on 16 vCPUs (Intel Xeon).", "Together these used 25 vCPU-minutes."]}}